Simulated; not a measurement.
{"formula": "TaV4W", "space_group": "F-43m", "property": "surface energy and work function", "of": {"face": "(1 0 0)", "terminations": ["2 V, with W at 0.88 Å beneath it as cut", "Ta, with 2 V at 0.88 Å beneath it as cut"]}, "method": {"name": "r²SCAN on a slab", "program": "dft", "known_error": "In our r²SCAN tests, work functions were 0.2 eV too low on average and up to 0.7 (37 faces of 16 crystals), and five elements' mean surface energies within 21% of measurement; compounds' are untested."}, "notes": ["The surface stress is rough: in our test on one face of a metal, it went from 0.8 to 1.9 N/m with the mesh and the thickness.", "The cut breaks 24.3 Ta–V (2.91 Å), 16.2 V–V (2.49 Å), 16.2 V–W (2.91 Å) and 8.1 Ta–W (3.04 Å) bonds per nm², for the two new faces together.", "The slab's two sides differ, so its energy and stress are their means, and any pair of numbers is in the order of the terminations.", "The slab is bare and stoichiometric. A learned potential (PET-OMat) chose its cut and starting positions, from which r²SCAN relaxed it, with its middle held. A reconstruction may have been missed, and no other thickness was tried.", "The values leave out spin–orbit coupling."], "values": {"mean_surface_energy_J_per_m2": 3.35, "work_function_eV": [3.48, 4.05], "mean_tensile_surface_stress_averaged_over_directions_N_per_m": 3.5, "outer_atoms_move_out_from_slab_middle_A": [{"V": 0.0}, {"Ta": -0.32}]}, "structure": {"cell": {"a": 7.029}, "sites": [["Ta", "4a", 0, 0, 0], ["V", "16e", 0.625, 0.625, 0.625], ["W", "4c", 0.25, 0.25, 0.25]], "relaxed_in": "r²SCAN", "starting_structure": "a calculated one from the Open Quantum Materials Database", "slab": {"atoms": 24, "thickness_A": 14.1, "surface_cell": {"a": 4.97, "b": 4.97, "gamma": 90.0}}}, "ground_state": {"method": "r²SCAN", "program": "dft", "energy_above_hull_meV_per_atom": 0, "magnetic_order": "none"}, "notes_on_the_results": {"notes": ["Relaxing forms new V–V bonds of 1.86 Å in place of severed ones.", "Another cut of this face gives 3.44 J/m², as the mean of its two sides.", "Another cut of this face gives 3.34 J/m²."]}, "run_times": {"this_property": ["The learned potential PET-OMat, first guess at the structure, which DFT may not use (6 atoms): 9 s on 4 vCPUs (Intel Xeon).", "The learned potential PET-OMat, screening and relaxations of candidate slabs, 3 runs (at most 112 atoms): from 39 s (1 face) to 1.7 min (7 faces) on 16 vCPUs, summing to 3.3 min.", "r²SCAN relaxation in a fixed cell, 7 runs (cell with vacuum): from 20 s (24 atoms, 64 k-points, 5 steps) to 3.2 min (30 atoms, 64 k-points, 8 steps) on 16 vCPUs, summing to 10 min.", "r²SCAN single point, 9 runs: from 24 s (24 atoms, 121 k-points, cell with vacuum) to 90 s (48 atoms, 66 k-points, cell with vacuum) on 16 vCPUs, summing to 7.7 min.", "r²SCAN single point, 3 runs (6 atoms): from 51 s (1,936 k-points) to 3.3 min (3,751 k-points) on 4 vCPUs, summing to 5.0 min.", "Together these used 6.1 vCPU-hours.", "These runs were for 7 cuts of its faces together."]}}